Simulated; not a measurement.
{"formula": "Gd2GaSbO7", "space_group": "Imma", "property": "orbital make-up of the electronic states", "method": {"name": "r²SCAN, with Löwdin's projections of the states", "program": "our DFT code", "known_error": "In our tests on 61 crystals, our DFT code and VASP agreed within 0.05 eV on a centre and 1 point on a share nine times in ten, but another choice of orbitals often changes a share by 10 to 60% of itself, and typically moves a centre by 0.1 eV, or by 0.3 for an early metal's d and 0.7 for a metal's p."}, "notes": ["Our DFT code projects the states on free atoms' orbitals, made orthogonal by Löwdin's method, and our own script averages over energy, so counts and shares are approximate.", "A shell's centre is the mean energy of the middle 80% of its filled states, over all its element's atoms, and its marks are the means around their 10% and 90% points. Its count includes its share of the bonds, so a formally empty shell has one too.", "What a shell has below the lowest energy that is counted, as in the 2s bands of N, O and F, is left out, so its count can be short.", "r²SCAN puts Gd's filled 4f states about 3 eV too high, and its empty ones too low.", "Energies are from the valence-band top, and states are counted down to −12 eV, or −17 for Ga 4s and Sb 5s. A shell may have gaps between its marks, so its centre is a mean and needn't be a level. Weight in a distant band can pull a mark far out, and the centre too.", "The shares of the highest filled and the lowest empty state are means over any states that are degenerate with them. Those within 0.3 eV can differ, since a flatter band nearby can outweigh that state.", "The rest of the states lies in shells that aren't named, such as most elements' outer s, or in no orbital, as between the atoms. At the lowest empty state it is so large that the named shells are a poor description. Most metals' empty p shells aren't projected on, so their neighbours' counts and shares take in part of that weight.", "The d shell of Gd is wide enough to take in part of the neighbours' states, so its weight in the filled states can be too high.", "These states are calculated without spin–orbit coupling, which would split Gd 4f and Sb 5p.", "The remaining notes are on the crystal's structure and ground state.", "The gap in r²SCAN is typically 20 to 30% too narrow, by our tests.", "r²SCAN can choose the wrong magnetic order, or give one to a crystal that really has none."], "structure": {"cell": {"a": 7.212, "b": 7.331, "c": 10.262}, "sites": [["Gd", "4a", 0, 0, 0], ["Gd", "4c", 0.25, 0.25, 0.25], ["Ga", "4d", 0.25, 0.25, 0.75], ["Sb", "4b", 0, 0, 0.5], ["O", "4e", 0, 0.25, 0.1261], ["O", "4e", 0, 0.25, 0.4213], ["O", "4e", 0, 0.25, 0.8313], ["O", "16j", 0.2026, 0.0408, 0.6254]], "relaxed_in": "r²SCAN", "starting_structure": "a calculated one from the Materials Project"}, "values": {"filled_shells": {"Gd 5d": {"electrons_per_atom": 1.1, "centre_eV": -3.0, "lower_mark_eV": -4.8, "upper_mark_eV": -1.2}, "Gd 4f": {"electrons_per_atom": 7.1, "centre_eV": -2.74, "lower_mark_eV": -3.2, "upper_mark_eV": -2.1}, "Ga 4s": {"electrons_per_atom": 0.5, "centre_eV": -5.45, "lower_mark_eV": -9.5, "upper_mark_eV": -2.8}, "Ga 4p": {"electrons_per_atom": 0.7, "centre_eV": -3.44, "lower_mark_eV": -5.5, "upper_mark_eV": -1.4}, "Sb 5s": {"electrons_per_atom": 0.7, "centre_eV": -8.26, "lower_mark_eV": -9.1, "upper_mark_eV": -4.9}, "Sb 5p": {"electrons_per_atom": 1.1, "centre_eV": -5.04, "lower_mark_eV": -6.8, "upper_mark_eV": -2.8}, "O 2p": {"electrons_per_atom": 4.9, "centre_eV": -2.58, "lower_mark_eV": -5.3, "upper_mark_eV": -0.7}}, "shares_within_0.3_eV_of_the_valence_band_top_percent": {"O 2p": 92, "Gd 4f": 3, "Gd 5d": 1, "the rest": 3}, "shares_within_0.3_eV_of_the_conduction_band_bottom_percent": {"Sb 5s": 26, "O 2p": 23, "Ga 4s": 8, "Gd 5d": 3, "Gd 4f": 1, "the rest": 38}, "shares_of_the_highest_filled_state_percent": {"O 2p": 93, "Gd 4f": 4, "the rest": 2}, "shares_of_the_lowest_empty_state_percent": {"Sb 5s": 25, "O 2p": 20, "Ga 4s": 9, "Gd 5d": 2, "the rest": 43}}, "ground_state": {"method": "r²SCAN", "program": "our DFT code", "energy_above_hull_meV_per_atom": 1, "magnetic_order": "antiferromagnetic"}, "run_times": {"this_property": ["Our DFT code, r²SCAN single point with density of states (22 atoms, 5×5×5 k-mesh, 10×10×10 k-mesh for the density of states, spin-polarised): 22 min on 16 vCPUs (Intel Xeon)."]}}